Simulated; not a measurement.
{"formula": "CaCu2F6", "space_group": "C2/m", "property": "band gap", "method": {"name": "HSE06, without phonons or spin–orbit coupling", "program": "dft", "known_error": "In our tests on 44 magnetic insulators of 3d metals, HSE06 missed the measured gap, mostly an edge of absorption, by 0.7 eV on average, and was usually too wide."}, "notes": ["Whether the gap is direct is judged in the zone of the magnetic cell, which is twice as large as the crystal's primitive cell and folds its bands.", "Excitations within a partly filled d shell can absorb light far below this gap.", "The remaining notes are on the crystal's structure and ground state.", "r²SCAN can choose the wrong magnetic order, or give one to a crystal that really has none."], "structure": {"cell": {"a": 10.627, "b": 3.816, "c": 7.186, "beta": 123.77}, "sites": [["Ca", "2a", 0, 0, 0], ["Cu", "4i", 0.175, 0, 0.6083], ["F", "4i", -0.0009, 0, 0.6863], ["F", "4i", 0.2949, 0, 0.3909], ["F", "4i", 0.3513, 0, 0.899]], "relaxed_in": "r²SCAN", "starting_structure": "a calculated one from the Alexandria database"}, "values": {"band_gap_eV": 4.98, "gap_type": "indirect", "least_direct_gap_eV": 5.03, "sizes_of_the_largest_moments_within_atomic_spheres_μB": {"Cu": 0.82}}, "ground_state": {"method": "r²SCAN", "program": "dft", "energy_above_hull_meV_per_atom": 48, "band_gap_eV": 1.66, "magnetic_order": "antiferromagnetic"}, "run_times": {"this_property": ["HSE06 single point with band energies (18 atoms, 36 k-points, bands at 9 k-points, spin-polarised): 81 s on 16 vCPUs (AMD EPYC)."]}}